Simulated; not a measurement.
{"material": "amorphous SiO₂/largely crystalline HfO₂ with an oxide layer of 50% B and 50% Bi", "family": "dipole layers between amorphous silica and largely crystalline hafnia", "design": {"dopant": "Bi", "codopant": "B", "share": 50}, "added_cations_1e14_per_cm2": {"B": 3.63, "Bi": 3.63}, "method": "Learned potentials made this structure. NEP89 quenched the two films, and PET-MAD relaxed them, and then, with every mass set to 25 u, melted the middle of the stack at 5000 K, held it at 3200 K for 4.5 ps, cooled it to 1400 K in 9 ps and then to 100 K, and relaxed it. r²SCAN at 500 eV (PAW, Γ point, dipole correction) then relaxed it for up to 12 steps, towards 0.12 eV/Å. Atoms tagged 0 stayed where the potentials put them, and those tagged 2 moved as one body. The undoped stacks' and crystalline oxides' values were calculated beforehand in the DFT code, with the same PAW files. A threshold shift is the vacuum step of a blank, which is the same stack with a layer of HfO₂, less this stack's.", "check_against_measurements": "This method missed its check: for six elements, differences between mean shifts were 0.32 V off, where 0.25 was allowed and predicting no change gives 0.44. That supports a large change's direction, and not its size. The other quantities are unchecked. No measured shift was compared for B. No measured shift was compared for Bi.", "limits": "There is no silicon channel, gate metal or fixed charge, and the layer was put at the interface by hand. The potentials have no explicit long-range electrostatics. PET-MAD's energies favour large dipoles more than r²SCAN's do, so it probably exaggerates differences between layers. The slab's free faces can set its gap. The melt's height is fixed by an assumed volume for each oxide, which the added thickness mostly repeats.", "note": "This is one small glass. Its step scatters from glass to glass by 0.6 to 1.2 V, depending on the layer, so only the mean of many is a prediction. A state's shares are as the DFT code divides it among the atoms, and another division would give other shares.", "zero_of_the_shifts": "The blank only adds HfO₂ to HfO₂, which should shift nothing, yet its vacuum step lies 0.26 ± 0.05 V from that of the stack with no layer, for an unknown cause. So the zero of these shifts is unsure by about that much, and those from the blank were mostly more negative than the measured ones.", "threshold_shift_of_all_cells_V": {"mean": -0.601, "standard_error": 0.066, "cells": 128, "mean_from_the_stack_with_no_layer": -0.336}, "r2SCAN": {"vacuum_step_hafnia_less_silica_eV": -1.152, "slab_gap_eV": 3.908, "highest_filled_state_shares": {"O": 0.96, "Si": 0.0, "Hf": 0.04, "B": 0.0, "Bi": 0.0}, "lowest_empty_state_shares": {"O": 0.43, "Si": 0.01, "Hf": 0.11, "B": 0.0, "Bi": 0.45}, "threshold_shift_V": -0.019, "largest_force_left_eV_per_angstrom": 0.541, "dopants": {"B": {"effective_coordination_number": 3.17, "oxygen_bond_angstrom": 1.404, "share_of_its_oxygens_on_Si": 0.0, "share_of_its_oxygens_on_Hf": 1.0}, "Bi": {"effective_coordination_number": 3.53, "oxygen_bond_angstrom": 2.182, "share_of_its_oxygens_on_Si": 0.43, "share_of_its_oxygens_on_Hf": 0.64}}, "Si_O_Si_bridges": 43, "oxygens_on_one_Si": 10, "O_O_bonds": 0}, "structure_from_the_learned_potentials": {"cell_angstrom": [10.5, 10.5, 29.0], "elements": "O O O O O Si Si O O O O O O O Si O O Si O O O Si Si Si Si O O Si O O O Si O Si O O O O O O O Si O O O Si O Si O O Si Si O O Si O Si O O Si Si O O O Si O Si O O Si O Si Hf Hf Hf Hf Hf O O O O Hf O O Hf O Hf Hf Hf O O O O Hf O Hf O O O O O O O O O O O O O O O Hf Hf O Hf O Hf O O O Hf O Hf O O O O Hf O Hf O Hf Hf Hf O O O O O O O O O Hf O O B Bi Bi O O B O O Bi O O O O O B O Bi B", "tags": "11101111001111100001111010001011000001101101100001000001001011000110000121212121212221212211122211122221221121121221221211112211111121221221221111111111111111111111", "positions_angstrom": [[5.098, 8.025, 11.323], [2.11, 7.261, 10.353], [2.01, 4.603, 10.1], [6.349, 4.383, 5.788], [6.951, 8.964, 9.343], [0.286, 8.07, 15.977], [2.597, 5.835, 10.99], [3.447, 8.732, 13.181], [3.03, 7.819, 6.14], [0.044, 4.913, 8.518], [0.019, 0.457, 9.752], [7.853, 3.367, 12.383], [8.076, 0.444, 10.584], [6.377, 5.386, 11.708], [4.045, 9.251, 11.796], [4.617, 9.996, 6.309], [5.6, 1.878, 5.794], [1.66, 4.864, 8.575], [2.139, 3.711, 7.542], [4.16, 5.703, 10.626], [0.228, 9.42, 15.108], [6.492, 3.738, 11.571], [2.448, 8.612, 9.467], [7.954, 4.515, 6.052], [5.529, 6.505, 10.804], [3.749, 8.804, 8.489], [10.024, 2.492, 7.474], [2.183, 3.877, 5.922], [6.445, 3.162, 10.03], [4.959, 3.397, 7.868], [9.738, 7.038, 15.254], [9.23, 2.778, 13.027], [3.728, 3.622, 5.492], [8.817, 10.15, 6.188], [9.662, 0.844, 5.457], [1.021, 2.878, 5.326], [1.15, 9.013, 8.487], [5.295, 2.877, 12.318], [6.338, 6.533, 9.399], [2.187, 6.271, 7.98], [10.347, 8.392, 17.528], [4.151, 1.83, 11.699], [5.723, 0.973, 8.267], [9.393, 8.638, 10.035], [2.898, 9.593, 10.689], [6.803, 7.678, 8.339], [1.872, 5.429, 5.513], [10.202, 9.527, 8.971], [5.679, 7.827, 7.17], [4.694, 0.276, 12.05], [5.149, 3.364, 6.24], [10.038, 2.383, 5.846], [9.385, 9.998, 7.69], [8.171, 4.303, 7.668], [5.798, 0.552, 6.685], [4.152, 2.002, 10.082], [9.48, 3.697, 8.416], [8.848, 3.365, 5.306], [9.854, 1.687, 12.015], [4.233, 8.568, 6.975], [7.972, 9.296, 10.58], [9.214, 2.868, 9.798], [7.244, 10.468, 6.305], [8.555, 5.945, 5.536], [9.135, 7.288, 6.255], [2.732, 2.248, 12.321], [5.357, 2.372, 9.062], [8.223, 7.359, 7.614], [0.26, 7.228, 6.433], [1.817, 6.752, 6.468], [8.934, 8.699, 5.454], [9.423, 1.387, 10.478], [0.945, 1.369, 23.258], [5.198, 1.938, 19.67], [3.539, 3.119, 22.173], [2.538, 0.087, 18.411], [8.788, 6.619, 22.15], [3.459, 2.947, 20.105], [2.423, 4.868, 21.877], [0.729, 2.938, 19.148], [7.668, 4.87, 21.865], [2.113, 4.191, 19.376], [4.91, 3.123, 23.646], [7.352, 10.113, 23.683], [6.204, 1.368, 23.269], [4.311, 0.053, 19.412], [3.54, 6.621, 22.17], [9.836, 0.613, 15.607], [8.786, 10.119, 22.149], [2.097, 3.117, 23.694], [10.325, 3.904, 13.389], [3.613, 9.233, 17.259], [4.348, 6.655, 17.407], [6.205, 4.869, 23.266], [10.154, 3.119, 23.625], [0.949, 4.866, 23.26], [5.476, 9.674, 15.445], [8.983, 10.142, 19.988], [6.554, 5.765, 17.841], [4.95, 1.375, 21.687], [4.95, 8.369, 21.686], [7.353, 6.619, 23.68], [2.095, 6.619, 23.686], [3.6, 6.552, 19.818], [7.669, 8.368, 21.862], [10.197, 1.372, 21.668], [5.947, 3.696, 19.516], [4.149, 1.824, 17.647], [10.197, 8.373, 21.67], [7.146, 6.448, 20.16], [8.234, 9.871, 14.752], [6.206, 8.366, 23.264], [10.414, 8.823, 19.539], [7.353, 3.12, 23.682], [0.949, 8.37, 23.257], [1.108, 5.871, 18.468], [3.538, 10.122, 22.169], [4.909, 10.122, 23.641], [8.78, 2.021, 14.444], [2.094, 10.12, 23.69], [2.616, 7.257, 18.048], [1.985, 8.723, 19.194], [9.8, 1.537, 19.453], [2.956, 3.904, 17.628], [10.156, 6.62, 23.624], [4.909, 6.621, 23.646], [9.05, 1.25, 17.452], [5.603, 7.058, 19.156], [0.956, 1.542, 14.771], [7.583, 4.671, 19.305], [6.264, 8.716, 18.329], [5.528, 5.545, 16.106], [8.786, 3.12, 22.15], [3.703, 8.64, 15.113], [2.421, 1.371, 21.875], [10.197, 4.867, 21.672], [1.387, 0.613, 16.8], [2.424, 8.373, 21.876], [4.947, 4.874, 21.687], [7.357, 5.386, 15.233], [10.153, 10.125, 23.623], [7.668, 1.368, 21.871], [4.73, 3.672, 16.118], [5.54, 10.257, 17.476], [6.836, 1.116, 16.358], [0.878, 0.271, 19.479], [10.228, 6.021, 18.751], [6.595, 0.676, 14.32], [8.978, 4.409, 16.042], [9.311, 5.259, 18.094], [2.234, 5.519, 12.513], [7.572, 1.799, 17.434], [6.795, 1.217, 18.579], [7.677, 3.239, 17.375], [1.967, 3.718, 13.63], [1.885, 7.578, 16.028], [9.859, 6.846, 19.747], [2.981, 0.171, 15.032], [4.891, 6.982, 14.898], [8.688, 3.095, 20.061], [3.96, 3.126, 17.1], [7.726, 8.712, 12.067], [7.976, 7.807, 14.085], [1.887, 0.754, 15.476]]}, "structure_after_r2SCAN": {"cell_angstrom": [10.5, 10.5, 29.0], "elements": "O O O O O Si Si O O O O O O O Si O O Si O O O Si Si Si Si O O Si O O O Si O Si O O O O O O O Si O O O Si O Si O O Si Si O O Si O Si O O Si Si O O O Si O Si O O Si O Si Hf Hf Hf Hf Hf O O O O Hf O O Hf O Hf Hf Hf O O O O Hf O Hf O O O O O O O O O O O O O O O Hf Hf O Hf O Hf O O O Hf O Hf O O O O Hf O Hf O Hf Hf Hf O O O O O O O O O Hf O O B Bi Bi O O B O O Bi O O O O O B O Bi B", "tags": "11101111001111100001111010001011000001101101100001000001001011000110000121212121212221212211122211122221221121121221221211112211111121221221221111111111111111111111", "positions_angstrom": [[5.063, 8.011, 11.233], [2.093, 7.277, 10.346], [1.982, 4.614, 10.111], [6.349, 4.383, 5.788], [6.895, 9.023, 9.253], [0.345, 8.418, 15.85], [2.65, 5.855, 10.926], [3.621, 8.706, 13.22], [3.03, 7.819, 6.14], [0.044, 4.913, 8.518], [0.04, 0.465, 9.739], [7.862, 3.452, 12.302], [8.044, 0.559, 10.412], [6.272, 5.395, 11.699], [4.078, 9.251, 11.786], [4.617, 9.996, 6.309], [5.6, 1.878, 5.794], [1.66, 4.864, 8.575], [2.139, 3.711, 7.542], [4.161, 5.732, 10.364], [0.155, 9.61, 14.791], [6.475, 3.77, 11.519], [2.45, 8.627, 9.475], [7.954, 4.515, 6.052], [5.505, 6.508, 10.733], [3.749, 8.804, 8.489], [10.024, 2.492, 7.474], [2.183, 3.877, 5.922], [6.448, 3.177, 9.994], [4.959, 3.397, 7.868], [9.964, 7.138, 15.416], [9.296, 2.923, 12.893], [3.728, 3.622, 5.492], [8.817, 10.15, 6.188], [9.662, 0.844, 5.457], [1.021, 2.878, 5.326], [1.15, 9.013, 8.487], [5.292, 2.894, 12.27], [6.444, 6.53, 9.414], [2.187, 6.271, 7.98], [10.27, 9.073, 17.27], [4.15, 1.828, 11.656], [5.723, 0.973, 8.267], [9.32, 8.706, 10.043], [2.89, 9.591, 10.715], [6.803, 7.678, 8.339], [1.872, 5.429, 5.513], [10.202, 9.527, 8.971], [5.679, 7.827, 7.17], [4.711, 0.294, 12.012], [5.149, 3.364, 6.24], [10.038, 2.383, 5.846], [9.385, 9.998, 7.69], [8.171, 4.303, 7.668], [5.798, 0.552, 6.685], [4.145, 2.009, 10.048], [9.48, 3.697, 8.416], [8.848, 3.365, 5.306], [9.818, 1.704, 11.975], [4.233, 8.568, 6.975], [7.886, 9.426, 10.482], [9.242, 2.912, 9.805], [7.244, 10.468, 6.305], [8.555, 5.945, 5.536], [9.135, 7.288, 6.255], [2.737, 2.26, 12.264], [5.359, 2.371, 9.047], [8.223, 7.359, 7.614], [0.26, 7.228, 6.433], [1.817, 6.752, 6.468], [8.934, 8.699, 5.454], [9.44, 1.415, 10.427], [1.118, 2.054, 23.033], [5.285, 2.601, 19.447], [3.712, 3.805, 21.948], [2.595, 0.643, 18.234], [8.961, 7.304, 21.925], [3.56, 3.626, 19.882], [2.596, 5.553, 21.653], [0.852, 3.446, 18.732], [7.841, 5.555, 21.64], [2.16, 4.736, 19.086], [5.083, 3.809, 23.422], [7.525, 10.799, 23.458], [6.377, 2.053, 23.044], [4.36, 0.729, 19.249], [3.713, 7.306, 21.945], [9.866, 0.809, 15.487], [8.959, 10.804, 21.924], [2.27, 3.802, 23.469], [10.422, 4.054, 13.101], [3.781, 9.796, 17.192], [4.494, 7.444, 16.663], [6.378, 5.554, 23.042], [10.328, 3.804, 23.4], [1.122, 5.552, 23.035], [5.508, 10.336, 15.353], [9.064, 10.79, 19.782], [6.697, 6.348, 17.496], [5.122, 2.061, 21.463], [5.123, 9.055, 21.461], [7.526, 7.305, 23.456], [2.268, 7.305, 23.462], [3.949, 7.234, 19.409], [7.842, 9.054, 21.637], [10.37, 2.058, 21.443], [6.024, 4.358, 19.207], [4.226, 2.484, 17.412], [10.37, 9.058, 21.445], [7.28, 7.06, 19.828], [8.189, 10.209, 14.72], [6.379, 9.052, 23.04], [10.456, 9.439, 19.287], [7.526, 3.806, 23.458], [1.122, 9.056, 23.033], [1.251, 6.516, 18.358], [3.711, 10.808, 21.944], [5.082, 10.808, 23.416], [8.894, 2.27, 14.353], [2.267, 10.805, 23.466], [2.832, 7.84, 17.835], [1.991, 9.269, 18.904], [9.873, 2.131, 19.205], [3.093, 4.604, 17.378], [10.329, 7.306, 23.399], [5.082, 7.306, 23.421], [9.122, 1.734, 17.258], [5.868, 7.717, 18.744], [0.984, 1.694, 14.523], [7.717, 5.232, 19.042], [6.534, 9.408, 18.045], [5.848, 6.068, 15.745], [8.959, 3.805, 21.925], [4.004, 9.018, 15.109], [2.594, 2.057, 21.65], [10.37, 5.553, 21.447], [1.448, 0.863, 16.57], [2.597, 9.058, 21.652], [5.12, 5.559, 21.462], [7.643, 5.633, 14.962], [10.326, 10.81, 23.398], [7.841, 2.054, 21.647], [4.852, 4.304, 15.858], [5.658, 10.933, 17.314], [6.896, 1.774, 16.162], [0.954, 0.856, 19.304], [10.36, 6.629, 18.601], [6.746, 1.141, 14.146], [9.381, 4.969, 15.864], [9.481, 5.838, 17.934], [2.478, 5.561, 12.483], [7.702, 2.402, 17.225], [6.891, 1.864, 18.399], [7.909, 3.822, 17.231], [2.009, 3.751, 13.538], [1.97, 8.111, 15.957], [9.947, 7.475, 19.564], [2.975, 0.288, 14.787], [5.919, 7.739, 14.53], [8.854, 3.743, 19.85], [4.081, 3.785, 16.855], [7.495, 9.006, 11.978], [7.957, 8.15, 13.898], [1.906, 0.918, 15.227]]}, "run_times": ["melt and quench of 2 cells with the learned potential PET-MAD, 64 runs (164 atoms): 2,165 to 8,249 s each on 4 vCPUs (AMD EPYC, Intel Xeon).", "r²SCAN relaxation, 128 runs (164 atoms): 113 to 926 s each on 16 vCPUs (AMD EPYC, Intel Xeon).", "HSE06 single point, 4 runs (164 atoms): 850 to 1,168 s each on 16 vCPUs (Intel Xeon)."]}